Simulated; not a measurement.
{"formula": "La2Te4SO14", "space_group": "P-1", "property": "electric field gradients and quadrupole couplings", "method": {"name": "r²SCAN", "program": "dft", "known_error": "In our tests on 74 crystals, 83 quadrupole couplings of various elements lay typically 10% from the measured ones, and within 25% four times in five, though small ones can be far off."}, "notes": ["The gradients are for atoms at rest. Vzz is the tensor's principal value of largest size. A coupling is the size of eQVzz/h, for the isotope's tabulated quadrupole moment Q (Stone, IAEA, INDC(NDS)-0833, 2021). A site's number counts its element's sites in the structure's order.", "Spin–orbit coupling is left out, which can move the gradients at and beside Te. In our tests it moved some heavy elements' by next to nothing, and Bi's in Bi₂Se₃ by over half.", "The remaining notes are on the crystal's structure and ground state.", "The gap in r²SCAN is typically 20 to 30% too narrow, by our tests."], "caution": "Some of these results are doubtful; see the notes after them.", "structure": {"cell": {"a": 7.059, "b": 9.604, "c": 10.232, "alpha": 89.78, "beta": 72.3, "gamma": 86.13}, "sites": [["La", "2i", 0.1376, 0.205, 0.4166], ["La", "2i", 0.2804, 0.9616, 0.7168], ["Te", "2i", 0.1324, 0.2468, 0.0397], ["Te", "2i", 0.2465, 0.8869, 0.2171], ["Te", "2i", 0.4273, 0.6443, 0.8706], ["Te", "2i", 0.4481, 0.6944, 0.4503], ["S", "2i", 0.0286, 0.4554, 0.7271], ["O", "2i", 0.0079, 0.9147, 0.3625], ["O", "2i", 0.0811, 0.6408, 0.1698], ["O", "2i", 0.0806, 0.1219, 0.1872], ["O", "2i", 0.0828, 0.3949, 0.5861], ["O", "2i", 0.1017, 0.4139, 0.2686], ["O", "2i", 0.2005, 0.1139, 0.9017], ["O", "2i", 0.2138, 0.7844, 0.5624], ["O", "2i", 0.2156, 0.7806, 0.9088], ["O", "2i", 0.2143, 0.4891, 0.7552], ["O", "2i", 0.3804, 0.726, 0.2835], ["O", "2i", 0.378, 0.0117, 0.2928], ["O", "2i", 0.3973, 0.1553, 0.5499], ["O", "2i", 0.4211, 0.2467, 0.0445], ["O", "2i", 0.4705, 0.2961, 0.3097]], "relaxed_in": "r²SCAN", "starting_structure": "a guess, made by putting other elements into another crystal's structure, and relaxing or resizing it with learned potentials"}, "values": {"sites": {"La1": {"Vzz_1e21_V_per_m2": 9.89, "asymmetry": 0.87, "Vzz_axis": "at 82° to its shortest bond (to O)", "isotope": "139La", "quadrupole_coupling_size_MHz": 49.2, "highest_NQR_line_MHz": 9.7}, "La2": {"Vzz_1e21_V_per_m2": -12.2, "asymmetry": 0.19, "Vzz_axis": "at 52° to its shortest bond (to O)", "isotope": "139La", "quadrupole_coupling_size_MHz": 60.9, "highest_NQR_line_MHz": 13.0}, "Te1": {"Vzz_1e21_V_per_m2": -54.1, "asymmetry": 0.65}, "Te2": {"Vzz_1e21_V_per_m2": -52.7, "asymmetry": 0.5}, "Te3": {"Vzz_1e21_V_per_m2": -49.8, "asymmetry": 0.28}, "Te4": {"Vzz_1e21_V_per_m2": -51.3, "asymmetry": 0.39}, "S": {"Vzz_1e21_V_per_m2": -1.48, "asymmetry": 0.75, "isotope": "33S", "quadrupole_coupling_size_MHz": 2.48, "highest_NQR_line_MHz": 1.35}, "O1": {"Vzz_1e21_V_per_m2": 11.1, "asymmetry": 0.12, "isotope": "17O", "quadrupole_coupling_size_MHz": 6.9, "highest_NQR_line_MHz": 2.06}, "O2": {"Vzz_1e21_V_per_m2": 13.2, "asymmetry": 0.16, "isotope": "17O", "quadrupole_coupling_size_MHz": 8.18, "highest_NQR_line_MHz": 2.44}, "O3": {"Vzz_1e21_V_per_m2": 11.2, "asymmetry": 0.15, "isotope": "17O", "quadrupole_coupling_size_MHz": 6.91, "highest_NQR_line_MHz": 2.07}, "O4": {"Vzz_1e21_V_per_m2": 13.7, "asymmetry": 0.07, "isotope": "17O", "quadrupole_coupling_size_MHz": 8.46, "highest_NQR_line_MHz": 2.54}, "O5": {"Vzz_1e21_V_per_m2": 13.7, "asymmetry": 0.1, "isotope": "17O", "quadrupole_coupling_size_MHz": 8.47, "highest_NQR_line_MHz": 2.54}, "O6": {"Vzz_1e21_V_per_m2": 10.6, "asymmetry": 0.19, "isotope": "17O", "quadrupole_coupling_size_MHz": 6.58, "highest_NQR_line_MHz": 1.96}, "O7": {"Vzz_1e21_V_per_m2": 10.4, "asymmetry": 0.2, "isotope": "17O", "quadrupole_coupling_size_MHz": 6.42, "highest_NQR_line_MHz": 1.91}, "O8": {"Vzz_1e21_V_per_m2": 11.4, "asymmetry": 0.37, "isotope": "17O", "quadrupole_coupling_size_MHz": 7.07, "highest_NQR_line_MHz": 2.07}, "O9": {"Vzz_1e21_V_per_m2": 13.6, "asymmetry": 0.15, "isotope": "17O", "quadrupole_coupling_size_MHz": 8.4, "highest_NQR_line_MHz": 2.51}, "O10": {"Vzz_1e21_V_per_m2": 13.1, "asymmetry": 0.3, "isotope": "17O", "quadrupole_coupling_size_MHz": 8.13, "highest_NQR_line_MHz": 2.4}, "O11": {"Vzz_1e21_V_per_m2": 10.3, "asymmetry": 0.24, "isotope": "17O", "quadrupole_coupling_size_MHz": 6.4, "highest_NQR_line_MHz": 1.9}, "O12": {"Vzz_1e21_V_per_m2": 11.4, "asymmetry": 0.16, "isotope": "17O", "quadrupole_coupling_size_MHz": 7.07, "highest_NQR_line_MHz": 2.11}, "O13": {"Vzz_1e21_V_per_m2": 12.3, "asymmetry": 0.47, "isotope": "17O", "quadrupole_coupling_size_MHz": 7.62, "highest_NQR_line_MHz": 2.2}, "O14": {"Vzz_1e21_V_per_m2": 11.3, "asymmetry": 0.1, "isotope": "17O", "quadrupole_coupling_size_MHz": 7.02, "highest_NQR_line_MHz": 2.1}}}, "ground_state": {"method": "r²SCAN", "program": "dft", "energy_above_hull_meV_per_atom": 0, "magnetic_order": "none"}, "notes_on_the_results": {"notes": ["Where the asymmetry is near 1, Vzz's sign and axis say little."]}, "run_times": {"this_property": ["r²SCAN single point with electric field gradients (42 atoms, 60 k-points): 29 s on 16 vCPUs (AMD EPYC)."]}}